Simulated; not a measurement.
{"formula": "TiF", "space_group": "R-3m", "property": "relaxed structure and formation energy", "method": {"name": "r²SCAN+rVV10", "program": "dft", "known_error": "On layered crystals in our tests, it missed measured formation enthalpies by 0.08 eV per atom and volumes by 1.9% on average; but in 131 F-rich crystals, r²SCAN+rVV10, mostly without a U, made every volume smaller than the measured one, by 6% on average. Its competing phases and elements may have used any of our builds. Put on one zero, their energies agreed within 0.13 meV per atom in nine of ten, but about one magnetic run in fifty ended in another state."}, "notes": ["A learned potential took the relaxation's first steps, and DFT finished it. No distortion of lower symmetry was looked for, except any that an order of spins or orbitals brings, so the crystal may be unstable against one.", "The hull is built from a list of measured and predicted phases of these elements, in the same method. Most of those were relaxed by a learned potential and then loosely by DFT, which in a few left the potential's cell as it was.", "In our tests the cohesive energies of 22 transition metals missed by 0.4 eV per atom on average, and a compound carries its elements' errors in proportion.", "Our list of phases has no other structure of this formula, so none was compared."], "caution": "Some of these results are doubtful; see the notes after them.", "structure": {"cell": {"a": 2.949, "c": 20.62}, "sites": [["Ti", "6c", 0, 0, 0.2184], ["F", "6c", 0, 0, 0.3891]], "relaxed_in": "r²SCAN+rVV10", "before_relaxation": {"source": "a calculated one from the Alexandria database", "space_group": "R-3m", "cell": {"a": 2.981, "c": 22.319}, "sites": [["Ti", "6c", 0, 0, 0.2147], ["F", "6c", 0, 0, 0.3967]]}}, "values": {"formation_energy_eV_per_atom": -2.518, "energy_above_hull_meV_per_atom": 0, "cohesive_energy_eV_per_atom": 5.42, "band_gap_eV": 0.0, "states_at_fermi_level_per_eV_per_atom": 0.26, "unenhanced_sommerfeld_coefficient_mJ_per_K2_per_mol_of_atoms": 0.61, "density_g_per_cm3": 4.29, "volume_Å3_per_atom": 12.94, "magnetic_order": "none", "dimensions_of_bonding": 2, "is_polar": false, "nearest_neighbours_Å": {"Ti–F": 2.09}, "neighbours": {"Ti": "3 F at 2.09 Å and 9 Ti (3 at 2.73 and 6 at 2.95 Å)", "F": "3 Ti at 2.09 Å"}, "lowest_mixture_of_other_formulas": [{"formula": "TiF3", "space_group": "C2/c", "share_of_atoms": 0.667, "formation_energy_eV_per_atom": -3.669, "structure_is_from": "the Materials Project"}, {"formula": "Ti", "share_of_atoms": 0.333}], "energy_above_that_mixture_meV_per_atom": -72}, "notes_on_the_results": {"notes": ["The states at the Fermi level are averaged over about 0.1 eV. Its bands overlap so little that this average may be what gives it most of them, so they and the Sommerfeld coefficient are only rough.", "In r²SCAN+U+rVV10 the crystal comes out antiferromagnetic instead.", "Through its 3 F, Ti shares corners with 6 Ti (Ti–F–Ti 90°).", "The strongest bonds, judged by their lengths, form layers, and the shortest contact between those is F–F at 2.86 Å.", "The formation energy is relative to ω-Ti (lower in r²SCAN+rVV10 than its usual form) and F₂ molecules.", "No lower state came from starting with parallel or opposed spins.", "It has no gap, as the valence and conduction bands overlap, by at least 0.20 eV."]}, "run_times": {"relaxation_and_ground_state": ["The learned potential PET-MAD, first guess at the structure, which DFT may not use (4 atoms): 13 s on 4 vCPUs (AMD EPYC).", "r²SCAN+rVV10 single point, 10 runs: from 2 s (4 atoms, 400 k-points, light settings) to 6 s (8 atoms, 200 k-points, spin-polarised, light settings) on 4 vCPUs, summing to 42 s.", "r²SCAN+rVV10 relaxation (4 atoms, 784 k-points, 9 steps): 6 s on 4 vCPUs (AMD EPYC).", "r²SCAN+rVV10 relaxation (4 atoms, 5,324 k-points, 5 steps): 10 s on 16 vCPUs (Intel Xeon).", "r²SCAN+rVV10 single point with band energies, 2 runs (4 atoms, 1,024 k-points): 3 s (bands at 19 k-points) and 5 s (bands at 438 k-points) on 4 vCPUs (AMD EPYC).", "r²SCAN+rVV10 single point with band energies (4 atoms, 1,024 k-points, bands at 1,584 k-points): 5 s on 16 vCPUs (Intel Xeon).", "Together these used 8.6 vCPU-minutes."]}}